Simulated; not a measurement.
{"formula": "BaH2Te2O8", "space_group": "P2_1/c", "property": "band gap", "method": {"name": "HSE06, without phonons or spin–orbit coupling, but for the values that name the coupling", "program": "dft", "known_error": "In our tests on crystals other than halides to which it gave 4 to 6 eV, HSE06 missed 14 measured band gaps by 0.4 eV on average, nearly always too narrow, and 28 edges of absorption by as much, either way."}, "notes": ["The change that spin–orbit coupling makes to the gap is from HSE06 made self-consistent with it.", "Coordinates of k are in the reciprocal axes of the conventional cell."], "structure": {"cell": {"a": 5.064, "b": 15.349, "c": 8.753, "beta": 90.34}, "sites": [["Ba", "4e", 0.2393, 0.1269, 0.3039], ["H", "4e", 0.0994, 0.7097, 0.4755], ["H", "4e", 0.2923, 0.5544, 0.4219], ["Te", "4e", 0.2098, 0.6529, 0.8471], ["Te", "4e", 0.2972, 0.0913, 0.8207], ["O", "4e", 0.0283, 0.6576, 0.6441], ["O", "4e", 0.0699, 0.7311, 0.3705], ["O", "4e", 0.1167, 0.0865, 0.6184], ["O", "4e", 0.1676, 0.5257, 0.349], ["O", "4e", 0.296, 0.644, 0.0488], ["O", "4e", 0.3858, 0.5446, 0.7785], ["O", "4e", 0.4199, 0.1039, 0.0159], ["O", "4e", 0.4715, 0.1999, 0.7457]], "relaxed_in": "r²SCAN", "starting_structure": "a measured one from the Crystallography Open Database"}, "values": {"band_gap_eV": 4.32, "gap_type": "indirect", "valence_top_at": "zone-boundary point k = (0.5, 0, 0)", "conduction_bottom_at": "Γ", "least_direct_gap_eV": 4.37, "least_direct_gap_at": "Γ", "band_gap_with_spin_orbit_eV": 4.32, "least_direct_gap_with_spin_orbit_eV": 4.38}, "ground_state": {"method": "r²SCAN", "program": "dft", "energy_above_hull_meV_per_atom": 0, "band_gap_eV": 3.16, "band_gap_with_spin_orbit_eV": 3.17, "magnetic_order": "none"}, "run_times": {"this_property": ["HSE06 single point with band energies (52 atoms, 8 k-points, bands at 4 k-points): 36 s on 32 vCPUs (AMD EPYC).", "HSE06 single point with band energies (52 atoms, 6 k-points, bands at 1 k-point): 22 s on 16 vCPUs (AMD EPYC).", "HSE06+SOC single point with band energies (52 atoms, 6 k-points, bands at 1 k-point): 1.8 min on 32 vCPUs (AMD EPYC).", "Together these used 81 vCPU-minutes."]}}